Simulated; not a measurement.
{"case": "La in place of Ni at the interface of NiSi(100) on Si(111)", "method": "The results below are calculated by density functional theory, and not measured. Each follows the name of its functional. The learned potential PET-MAD relaxed 165 starting structures. From its lowest and undistorted sites, r²SCAN in our DFT code (PAW, 500 eV, Gaussian smearing of 0.1 eV) relaxed 22 to 0.02 eV/Å on a shifted 3×2 k-mesh, and gave the listed sites' values on 6×4. The slab has a dipole correction. Its two ends are held, at the distance that PET-MAD's relaxation or else the clean cell gave, unless r²SCAN's stress across it was over 0.3 GPa and so reset that. HSE06, also in our DFT code, ran on the whole cell at r²SCAN's structures. Its value is its difference from r²SCAN on 3×2, added to r²SCAN's. Taking that on 2×1 instead moves the energies and shifts that are given by up to 0.15 eV. For 4 of HSE06's sites our DFT code warned that a state with a gap or unpaired electrons might lie lower, which wasn't pursued. Band edges are the bulk crystal's in the same functional, placed in the cell by the potential at its atoms. For the lower density, only each region's lowest site, and any undistorted rival of a distorted one, were relaxed again by r²SCAN in a wider cell, with spin where they had it and values on 3×3. The meshes leave a change of under about 0.03 eV between the densities unresolved. A site has spin only where a moment is given. Nothing has spin–orbit coupling.", "check_against_measurements": "This method failed its check against measurements: r²SCAN missed 14 segregation and partition energies at silicides and germanides by 0.46 eV (root mean square), against 0.28 eV for guessing zero, though nearly all of those rest on one study each and about half weren't at equilibrium. Its shifts at the lowest site missed 22 measured changes in the effective barrier, mostly at unknown densities of dopant, by 0.26 eV, against 0.29 eV for guessing no change, and had the right sign for only 11 of the 15 that were 0.1 eV or more. No measurement tested the segregation energy from the semiconductor's interior, which site is lowest, the barriers themselves, or any value in HSE06 or at the lower density.", "numerical_checks": "In 24 cases at contacts, r²SCAN single points in VASP came within 0.08 eV of our DFT code's for one segregation energy each and any shift, and a finer k-mesh moved those by up to 0.04 eV. A longer search found no lower site for that energy but for a form of Se in Si that only a dense sheet can take. A slab thinner by a fifth moved four dopants' energies at one contact by up to 0.07 eV from the semiconductor's interior and 0.13 eV from the metal's.", "limits": "This is one ordered interface at 0 K, with one dopant atom in each cell. It has no steps, dislocations, vacancies, clusters or second phases, which can dominate a real sample, and nothing tests whether so much of the dopant would dissolve.", "interface": "Calculated figures here are r²SCAN's, unless another method is named. NiSi (MnP type, space group Pnma, with a = 5.11, b = 3.35 and c = 5.57 Å before straining) is laid with its (100) face on Si(111), and its [0 0 1] direction along the semiconductor's [1 −1 0]. The semiconductor has r²SCAN's own lattice, and the contact is strained to fit it, by +3.7% along that direction and −0.4% across it. That leaves it under a mean tension of 3.4 GPa, which a relaxed film lacks. That stress lowers a dopant's energy inside the contact by about 0.11 eV for each 5 Å³ that it adds, and does the opposite for one that shrinks the crystal. This orientation was picked because it fits a small cell, and needn't be the one in which a real film grows. The Si ends in a plane of 4 Si (a whole one has 6). The next plane has 6 Ni, and the one over it 4 Si. The bonds from the semiconductor to the contact, up to 1.2 times the sum of the covalent radii, are 22 Si–Ni of 2.15 to 2.81 Å and 8 Si–Si of 2.48 to 2.66 Å. The slab has 29 Å of the semiconductor under 15 Å of the contact. The contact's far face is held on the strained crystal's sites, and is bare. Hydrogen closes every bond of the semiconductor's far face. The learned potential PET-MAD searched over where each crystal ends and how the two lie, with single atoms of Ni and Si added or removed, and r²SCAN relaxed 10 of its lowest structures. The lowest of those was taken. Short anneals with that potential then found no lower arrangement of the same atoms. The search may have missed a lower structure, and kept only abrupt ones, so any mixing or further reaction of the two crystals is left out. The structure wasn't compared with a measured one.", "definitions": "The segregation energy is that of the cell with La on the lowest site found at the interface, less that with it on the lowest found in one side's interior, both in place of Ni. It is negative where the dopant prefers the interface, which reaches from about 2.2 Å under the boundary to 3.5 Å over it. The boundary is the height at which Si, below, meets NiSi. The energies in sites count from that lowest site at the interface. Every cell is neutral and has one dopant, so in an interior too the dopants form a sheet. Its carriers can pass to the other side, 1 to 2 nm away, so that reference isn't a bulk crystal's at a set Fermi level. The shift is the doped cell's barrier for electrons less the clean cell's, from the electrostatic potential at the deep atoms of each side, so that it includes any band bending in the first 1 to 2 nm. The barrier for holes changes by as much the other way. A barrier lies between the Fermi level and a band edge of bulk Si, and is negative where the Fermi level is in that band. La was also tried in place of Si or as an interstitial, with DFT only where the potential put that near the lowest. Sites that replace different atoms are compared at the chemical potentials that the crystals Si and NiSi set.", "warnings": ["In r²SCAN the fit leaves NiSi under a mean tension of 3.4 GPa, which can move a misfitting dopant's energy there by tenths of an eV from a relaxed film's.", "Some of these results are doubtful; see the notes after them."], "dopant_density_in_1e14_per_cm2": 1.3, "segregation_energy_eV": {"from the interior of NiSi": {"r2SCAN": -2.59, "HSE06": -2.43}}, "electron_barrier_shift_eV": {"r2SCAN": -0.04, "HSE06": -0.09}, "lowest_site_at_the_interface": {"relaxed_in": "r2SCAN", "place": "the fourth atomic layer of NiSi", "sort": "in place of Ni", "height_over_the_boundary_A": 2.0, "neighbours": "7 Ni at 2.73 to 3.64 Å and 13 Si at 2.94 to 3.64 Å", "replaces_atom": 117, "moved_off_that_site_A": 1.3, "largest_move_of_another_atom_A": 1.9}, "barriers_eV": {"r2SCAN": {"clean": {"for electrons": 0.28, "for holes": 0.49}, "doped": {"for electrons": 0.24, "for holes": 0.53}}, "HSE06": {"clean": {"for electrons": 0.46, "for holes": 0.69}, "doped": {"for electrons": 0.37, "for holes": 0.78}}}, "at_a_lower_density_in_r2SCAN": {"dopant_density_in_1e14_per_cm2": 0.65, "segregation_energy_eV": {"from the interior of NiSi": -2.46}, "electron_barrier_shift_eV": 0.02, "neighbours_at_the_interface": "8 Ni at 2.72 to 3.69 Å and 12 Si at 2.90 to 3.58 Å"}, "over_all_sorts_of_site_in_r2SCAN": {"lowest_sort": {"at the interface": "in place of Si", "inside Si": "in place of Si", "inside NiSi": "in place of Si"}, "segregation_energy_eV": {"from the interior of Si": -3.25, "from the interior of NiSi": -2.86}, "electron_barrier_shift_eV": 0.04}, "sites": [{"relaxed_in": "r2SCAN", "place": "the interior of Si", "sort": "in place of Si", "height_over_the_boundary_A": -16.3, "neighbours": "8 Si at 2.83 to 3.62 Å", "replaces_atom": 51, "moved_off_that_site_A": 0.9, "largest_move_of_another_atom_A": 1.2, "counts_as_the_interface": false, "energy_eV": {"r2SCAN": 2.36}}, {"relaxed_in": "r2SCAN", "place": "the second atomic layer of Si", "sort": "in place of Si", "height_over_the_boundary_A": -1.1, "neighbours": "3 Ni at 2.84 to 2.98 Å and 11 Si at 2.89 to 3.51 Å", "replaces_atom": 108, "moved_off_that_site_A": 1.2, "largest_move_of_another_atom_A": 1.7, "counts_as_the_interface": true, "energy_eV": {"r2SCAN": -0.9, "HSE06": -0.86}, "electron_barrier_shift_eV": {"r2SCAN": 0.04, "HSE06": 0.04}}, {"relaxed_in": "r2SCAN", "place": "the interface", "sort": "in place of Ni", "height_over_the_boundary_A": -0.8, "neighbours": "11 Si at 2.92 to 3.56 Å and 3 Ni at 3.11 to 3.60 Å", "replaces_atom": 123, "moved_off_that_site_A": 1.3, "largest_move_of_another_atom_A": 1.8, "counts_as_the_interface": true, "energy_eV": {"r2SCAN": 0.01, "HSE06": -0.02}, "electron_barrier_shift_eV": {"r2SCAN": -0.01, "HSE06": -0.05}}, {"relaxed_in": "r2SCAN", "place": "the first atomic layer of NiSi", "sort": "in place of Ni", "height_over_the_boundary_A": -0.4, "neighbours": "10 Si at 2.84 to 3.61 Å and 5 Ni at 3.42 to 3.57 Å", "replaces_atom": 123, "moved_off_that_site_A": 1.0, "largest_move_of_another_atom_A": 1.6, "counts_as_the_interface": true, "energy_eV": {"r2SCAN": 0.08}, "electron_barrier_shift_eV": {"r2SCAN": 0.01}}, {"relaxed_in": "r2SCAN", "place": "the first atomic layer of NiSi", "sort": "in place of Ni", "height_over_the_boundary_A": 0.2, "neighbours": "9 Si at 2.97 to 3.56 Å and 6 Ni at 3.01 to 3.74 Å", "replaces_atom": 114, "moved_off_that_site_A": 0.8, "largest_move_of_another_atom_A": 1.7, "counts_as_the_interface": true, "energy_eV": {"r2SCAN": 0.51}, "electron_barrier_shift_eV": {"r2SCAN": 0.13}}, {"relaxed_in": "r2SCAN", "place": "the fourth atomic layer of NiSi", "sort": "in place of Ni", "height_over_the_boundary_A": 2.0, "neighbours": "7 Ni at 2.73 to 3.64 Å and 13 Si at 2.94 to 3.64 Å", "replaces_atom": 117, "moved_off_that_site_A": 1.3, "largest_move_of_another_atom_A": 1.9, "counts_as_the_interface": true, "energy_eV": {"r2SCAN": 0.0, "HSE06": 0.0}, "electron_barrier_shift_eV": {"r2SCAN": -0.04, "HSE06": -0.09}}, {"relaxed_in": "r2SCAN", "place": "the interior of NiSi", "sort": "in place of Ni", "height_over_the_boundary_A": 8.6, "neighbours": "8 Ni at 2.60 to 3.49 Å and 11 Si at 2.88 to 3.60 Å", "replaces_atom": 179, "moved_off_that_site_A": 1.0, "largest_move_of_another_atom_A": 1.7, "counts_as_the_interface": false, "energy_eV": {"r2SCAN": 2.59, "HSE06": 2.43}}, {"relaxed_in": "r2SCAN", "place": "the interior of NiSi", "sort": "in place of Si", "height_over_the_boundary_A": 9.7, "neighbours": "7 Ni at 2.56 to 3.24 Å and 9 Si at 2.94 to 3.62 Å", "replaces_atom": 184, "counts_as_the_interface": false, "energy_eV": {"r2SCAN": 1.96}}], "change_in_an_electrons_potential_energy": {"about": "In r²SCAN, with the dopant on that lowest site: the median over the other atoms in slices of 4 Å, against the deep atoms of Si.", "height_over_the_boundary_A": [-29, -26, -23, -19, -14, -10, -6, -2, 2, 6, 10, 14], "eV": [0.0, 0.0, 0.0, 0.0, 0.0, 0.0, -0.01, -0.03, 0.08, 0.06, 0.04, 0.03]}, "structures": {"about": "Cartesian positions in Å, both relaxed in r²SCAN. The doped one has the lowest site at the interface, and began from PET-MAD's relaxed structure. Atoms count from 1.", "cell": [[0.0, 6.6678, 0.0], [-11.5489, 0.0, 0.0], [0.0, 0.0, 59.4635]], "boundary_z": 37.25, "held_atoms": [1, 2, 8, 9, 15, 16, 22, 23, 29, 30, 36, 37, 43, 44, 45, 46, 47, 48, 172, 176, 177, 178, 188, 192, 193, 194, 204, 208, 209, 210, 220, 224, 225, 226], "clean": ["Si -1.926 3.336 7.995", "Si -0.001 4.447 8.755", "Si 0.000 4.446 11.110", "Si -9.624 5.557 11.896", "Si -9.624 5.556 14.252", "Si -7.699 -0.001 15.038", "Si -7.698 -0.002 17.395", "Si -3.851 0.001 7.995", "Si -1.926 1.113 8.755", "Si -1.925 1.112 11.109", "Si 0.000 2.223 11.896", "Si 0.001 2.222 14.252", "Si -9.623 3.333 15.038", "Si -9.623 3.333 17.395", "Si -9.625 3.336 7.995", "Si -7.700 4.447 8.755", "Si -7.699 4.446 11.110", "Si -5.774 5.557 11.896", "Si -5.774 5.556 14.252", "Si -3.849 -0.001 15.038", "Si -3.848 -0.001 17.395", "Si -0.001 0.001 7.995", "Si -9.625 1.113 8.754", "Si -9.624 1.112 11.109", "Si -7.699 2.223 11.896", "Si -7.699 2.222 14.253", "Si -5.774 3.333 15.038", "Si -5.773 3.333 17.395", "Si -5.776 3.336 7.995", "Si -3.851 4.446 8.755", "Si -3.850 4.446 11.110", "Si -1.925 5.557 11.896", "Si -1.924 5.556 14.253", "Si 0.001 -0.001 15.039", "Si 0.001 -0.001 17.396", "Si -7.700 0.001 7.995", "Si -5.776 1.113 8.754", "Si -5.775 1.112 11.109", "Si -3.850 2.223 11.896", "Si -3.849 2.222 14.252", "Si -1.924 3.333 15.038", "Si -1.923 3.332 17.395", "H -1.925 3.336 6.500", "H -3.851 0.001 6.500", "H -9.625 3.336 6.500", "H -0.001 0.001 6.500", "H -5.775 3.336 6.500", "H -7.700 0.001 6.500", "Si -5.773 1.109 18.181", "Si -5.772 1.109 20.538", "Si -3.848 2.220 21.323", "Si -3.848 2.220 23.680", "Si -1.922 3.327 24.465", "Si -1.921 3.324 26.821", "Si 0.000 4.438 27.602", "Si -0.004 4.434 29.955", "Si -9.640 5.555 30.729", "Si -7.698 4.443 18.182", "Si -7.697 4.443 20.540", "Si -5.771 5.554 21.324", "Si -5.770 5.553 23.682", "Si -3.845 -0.002 24.468", "Si -3.843 -0.001 26.825", "Si -1.919 1.106 27.626", "Si -1.918 1.105 29.992", "Si -11.525 2.216 30.754", "Si -1.923 1.110 18.182", "Si -1.922 1.109 20.540", "Si 0.003 2.220 21.324", "Si 0.005 2.219 23.682", "Si -9.619 3.332 24.468", "Si -9.617 3.333 26.825", "Si -7.693 4.440 27.626", "Si -7.692 4.438 29.992", "Si -5.751 5.550 30.754", "Si -3.848 4.444 18.181", "Si -3.847 4.443 20.538", "Si -1.922 5.553 21.325", "Si -1.921 5.552 23.683", "Si 0.003 -0.003 24.470", "Si 0.004 -0.003 26.828", "Si -9.615 1.109 27.602", "Si -9.611 1.109 29.956", "Si -7.690 2.209 30.774", "Si -9.622 1.110 18.181", "Si -9.621 1.109 20.538", "Si -7.697 2.220 21.325", "Si -7.696 2.219 23.683", "Si -5.772 3.331 24.470", "Si -5.771 3.331 26.828", "Si -3.840 4.443 27.602", "Si -3.836 4.443 29.956", "Si -1.916 5.542 30.774", "Si 0.001 4.443 18.181", "Si 0.002 4.443 20.538", "Si -9.623 5.554 21.323", "Si -9.622 5.554 23.680", "Si -7.696 6.661 24.465", "Si -7.695 6.658 26.821", "Si -5.774 1.105 27.602", "Si -5.779 1.100 29.955", "Si -3.865 2.221 30.729", "Si -5.723 5.563 33.114", "Si -3.809 0.041 33.926", "Si -3.752 0.102 36.298", "Si -1.905 5.570 33.146", "Si -11.536 0.029 33.949", "Si -0.270 6.629 36.321", "Si -9.557 1.092 36.722", "Si -3.871 2.226 33.078", "Si -1.921 3.293 33.814", "Si -2.035 2.797 36.078", "Si -0.111 4.288 36.748", "Ni -4.299 2.377 37.747", "Ni -4.572 5.535 40.180", "Ni -4.883 6.060 42.744", "Ni -4.939 2.685 40.264", "Si -5.640 4.165 38.643", "Si -2.778 2.322 39.476", "Si -3.789 4.122 41.840", "Si -6.638 5.790 41.185", "Ni -4.554 2.147 42.814", "Ni -7.732 4.339 37.552", "Ni -7.701 0.414 38.001", "Ni -7.431 3.785 40.186", "Ni -7.772 4.379 42.744", "Ni -7.734 1.077 40.351", "Si -8.592 2.424 38.637", "Si -5.672 0.736 39.204", "Si -6.658 2.459 41.898", "Si -9.557 4.107 41.176", "Ni -7.460 0.475 42.821", "Si -11.497 2.229 33.114", "Si -9.583 3.375 33.926", "Si -9.526 3.436 36.298", "Si -7.679 2.236 33.146", "Si -5.762 3.363 33.949", "Si -6.045 3.295 36.321", "Si -3.783 4.426 36.722", "Si -9.645 5.560 33.078", "Si -7.696 6.626 33.814", "Si -7.810 6.131 36.078", "Si -5.885 0.954 36.748", "Ni -10.074 5.711 37.747", "Ni -10.347 2.201 40.180", "Ni -10.658 2.727 42.744", "Ni -10.714 6.019 40.264", "Si -11.414 0.832 38.643", "Si -8.553 5.656 39.475", "Si -9.564 0.789 41.840", "Si -0.864 2.457 41.185", "Ni -10.329 5.480 42.814", "Ni -1.957 1.005 37.552", "Ni -1.926 3.748 38.001", "Ni -1.656 0.451 40.186", "Ni -1.997 1.046 42.744", "Ni -1.960 4.411 40.351", "Si -2.818 5.757 38.637", "Si -11.446 4.070 39.204", "Si -0.883 5.793 41.898", "Si -3.782 0.774 41.176", "Ni -1.685 3.809 42.821", "Ni -7.444 3.816 45.297", "Ni -7.772 4.391 47.810", "Ni -7.776 1.056 45.346", "Si -8.560 2.419 43.704", "Si -5.678 0.750 44.392", "Si -6.656 2.450 46.931", "Si -9.545 4.122 46.233", "Ni -7.448 0.480 47.877", "Ni -7.434 3.799 50.319", "Ni -7.769 4.382 52.898", "Ni -7.778 1.063 50.393", "Si -8.561 2.415 48.752", "Si -5.670 0.744 49.481", "Si -6.653 2.451 52.013", "Si -9.540 4.118 51.316", "Ni -7.439 0.478 52.964", "Ni -4.559 5.482 45.276", "Ni -4.886 6.061 47.808", "Ni -4.886 2.722 45.352", "Si -5.673 4.082 43.699", "Si -2.786 2.410 44.392", "Si -3.771 4.124 46.928", "Si -6.659 5.791 46.233", "Ni -4.556 2.151 47.876", "Ni -4.547 5.467 50.323", "Ni -4.881 6.049 52.898", "Ni -4.890 2.730 50.392", "Si -5.669 4.084 48.750", "Si -2.783 2.410 49.483", "Si -3.766 4.118 52.013", "Si -6.653 5.785 51.316", "Ni -4.552 2.145 52.964", "Ni -10.333 2.148 45.276", "Ni -10.661 2.727 47.808", "Ni -10.661 6.056 45.352", "Si -11.448 0.748 43.699", "Si -8.561 5.744 44.392", "Si -9.546 0.790 46.928", "Si -0.884 2.457 46.233", "Ni -10.331 5.485 47.876", "Ni -10.322 2.133 50.323", "Ni -10.656 2.715 52.898", "Ni -10.665 6.064 50.392", "Si -11.443 0.750 48.750", "Si -8.557 5.744 49.483", "Si -9.540 0.784 52.013", "Si -0.879 2.451 51.316", "Ni -10.326 5.479 52.964", "Ni -1.670 0.482 45.297", "Ni -1.997 1.058 47.810", "Ni -2.001 4.390 45.346", "Si -2.786 5.753 43.704", "Si -11.452 4.084 44.392", "Si -0.882 5.784 46.931", "Si -3.770 0.788 46.233", "Ni -1.674 3.814 47.878", "Ni -1.659 0.465 50.319", "Ni -1.994 1.048 52.898", "Ni -2.004 4.397 50.393", "Si -2.786 5.749 48.752", "Si -11.445 4.078 49.481", "Si -0.879 5.785 52.013", "Si -3.766 0.784 51.316", "Ni -1.665 3.812 52.964"], "doped": ["Si -1.926 3.336 7.709", "Si -0.001 4.447 8.469", "Si -0.005 4.442 10.825", "Si -9.630 5.553 11.612", "Si -9.634 5.549 13.970", "Si -7.709 -0.009 14.757", "Si -7.713 -0.013 17.116", "Si -3.851 0.001 7.709", "Si -1.926 1.113 8.468", "Si -1.930 1.108 10.824", "Si -0.006 2.218 11.612", "Si -0.010 2.215 13.970", "Si -9.634 3.325 14.757", "Si -9.638 3.321 17.115", "Si -9.625 3.336 7.708", "Si -7.700 4.447 8.469", "Si -7.705 4.442 10.825", "Si -5.780 5.553 11.612", "Si -5.784 5.549 13.970", "Si -3.860 -0.009 14.757", "Si -3.863 -0.013 17.116", "Si -0.001 0.001 7.709", "Si -9.625 1.113 8.468", "Si -9.630 1.108 10.824", "Si -7.705 2.218 11.612", "Si -7.709 2.215 13.970", "Si -5.785 3.325 14.757", "Si -5.788 3.321 17.115", "Si -5.775 3.336 7.709", "Si -3.851 4.446 8.469", "Si -3.855 4.442 10.825", "Si -1.931 5.553 11.612", "Si -1.934 5.549 13.970", "Si -0.010 -0.009 14.757", "Si -0.014 -0.013 17.116", "Si -7.700 0.001 7.709", "Si -5.776 1.113 8.468", "Si -5.780 1.108 10.824", "Si -3.856 2.218 11.612", "Si -3.859 2.215 13.970", "Si -1.935 3.325 14.757", "Si -1.938 3.321 17.115", "H -1.925 3.336 6.214", "H -3.851 0.001 6.214", "H -9.625 3.336 6.214", "H -0.001 0.001 6.214", "H -5.775 3.336 6.214", "H -7.700 0.001 6.214", "Si -5.789 1.098 17.903", "Si -5.793 1.094 20.261", "Si -3.869 2.205 21.048", "Si -3.873 2.201 23.406", "Si -1.949 3.309 24.195", "Si -1.954 3.305 26.554", "Si -0.031 4.415 27.336", "Si -0.041 4.405 29.692", "Si -9.675 5.527 30.463", "Si -7.713 4.431 17.903", "Si -7.717 4.427 20.261", "Si -5.792 5.537 21.047", "Si -5.795 5.533 23.405", "Si -3.871 -0.022 24.192", "Si -3.874 -0.023 26.550", "Si -1.949 1.081 27.347", "Si -1.950 1.075 29.709", "Si -11.560 2.180 30.476", "Si -1.939 1.098 17.903", "Si -1.943 1.094 20.262", "Si -0.018 2.205 21.050", "Si -0.022 2.201 23.409", "Si -9.646 3.313 24.194", "Si -9.649 3.310 26.553", "Si -7.725 4.416 27.354", "Si -7.731 4.411 29.720", "Si -5.803 5.529 30.502", "Si -3.864 4.431 17.901", "Si -3.867 4.427 20.259", "Si -1.943 5.537 21.048", "Si -1.947 5.533 23.406", "Si -0.023 -0.024 24.192", "Si -0.027 -0.028 26.550", "Si -9.646 1.083 27.323", "Si -9.648 1.076 29.674", "Si -7.732 2.177 30.493", "Si -9.638 1.098 17.903", "Si -9.642 1.095 20.262", "Si -7.717 2.204 21.050", "Si -7.721 2.200 23.410", "Si -5.797 3.312 24.199", "Si -5.800 3.309 26.560", "Si -3.875 4.426 27.341", "Si -3.878 4.427 29.700", "Si -1.951 5.520 30.514", "Si -0.014 4.431 17.902", "Si -0.018 4.427 20.260", "Si -9.643 5.538 21.046", "Si -9.647 5.535 23.404", "Si -7.721 6.641 24.190", "Si -7.723 6.635 26.547", "Si -5.803 1.081 27.335", "Si -5.809 1.077 29.692", "Si -3.888 2.200 30.455", "Si -5.792 5.531 32.872", "Si -3.863 0.011 33.631", "Si -3.640 0.155 35.978", "Si -1.937 5.538 32.888", "Si -11.569 -0.014 33.712", "Si -0.230 6.586 36.103", "Si -9.604 1.171 36.762", "Si -3.881 2.199 32.799", "Si -1.936 3.266 33.571", "Si -1.836 2.760 35.842", "Si -0.076 4.270 36.624", "Ni -3.821 2.286 36.929", "Ni -4.250 5.694 40.352", "Ni -4.855 6.107 42.753", "La -5.270 3.398 39.196", "Si -5.864 5.520 37.129", "Si -2.580 2.207 39.268", "Si -3.693 4.181 41.917", "Si -6.589 5.628 41.166", "Ni -4.561 2.232 42.772", "Ni -7.763 4.286 37.183", "Ni -7.631 0.350 37.820", "Ni -7.726 3.692 40.356", "Ni -7.810 4.356 42.793", "Ni -7.682 0.991 40.267", "Si -8.443 2.452 38.574", "Si -5.668 0.345 39.253", "Si -6.699 2.393 41.912", "Si -9.713 4.175 41.170", "Ni -7.453 0.400 42.773", "Si -11.543 2.179 32.832", "Si -9.642 3.331 33.640", "Si -9.531 3.403 36.001", "Si -7.742 2.190 32.860", "Si -5.808 3.297 33.616", "Si -5.930 3.342 35.964", "Si -3.689 4.522 36.562", "Si -9.687 5.528 32.815", "Si -7.758 6.606 33.609", "Si -8.174 6.114 35.863", "Si -5.731 1.177 36.882", "Ni -9.972 5.647 37.502", "Ni -10.255 2.214 40.134", "Ni -10.674 2.700 42.726", "Ni -10.706 6.045 40.171", "Si -11.335 0.840 38.539", "Si -8.540 5.593 39.377", "Si -9.532 0.761 41.784", "Si -0.819 2.431 41.102", "Ni -10.361 5.501 42.824", "Ni -1.811 0.952 37.383", "Ni -1.910 3.735 37.845", "Ni -1.598 0.364 40.125", "Ni -1.979 1.093 42.716", "Ni -1.952 4.351 40.275", "Si -2.754 5.731 38.596", "Si -11.438 4.063 39.113", "Si -0.881 5.789 41.854", "Si -3.755 1.092 41.033", "Ni -1.609 3.805 42.796", "Ni -7.439 3.814 45.282", "Ni -7.770 4.392 47.801", "Ni -7.770 1.049 45.345", "Si -8.563 2.369 43.681", "Si -5.672 0.780 44.368", "Si -6.648 2.450 46.919", "Si -9.544 4.118 46.233", "Ni -7.443 0.479 47.880", "Ni -7.431 3.801 50.317", "Ni -7.768 4.382 52.898", "Ni -7.777 1.063 50.392", "Si -8.555 2.413 48.748", "Si -5.667 0.747 49.478", "Si -6.653 2.451 52.013", "Si -9.540 4.118 51.316", "Ni -7.439 0.478 52.964", "Ni -4.543 5.501 45.268", "Ni -4.879 6.070 47.805", "Ni -4.878 2.744 45.323", "Si -5.676 4.126 43.679", "Si -2.775 2.429 44.377", "Si -3.764 4.131 46.914", "Si -6.644 5.798 46.228", "Ni -4.550 2.158 47.875", "Ni -4.546 5.468 50.320", "Ni -4.881 6.049 52.898", "Ni -4.891 2.734 50.394", "Si -5.664 4.087 48.743", "Si -2.781 2.416 49.481", "Si -3.766 4.118 52.013", "Si -6.653 5.785 51.316", "Ni -4.552 2.145 52.964", "Ni -10.322 2.133 45.264", "Ni -10.657 2.727 47.812", "Ni -10.663 6.059 45.350", "Si -11.457 0.747 43.697", "Si -8.567 5.743 44.401", "Si -9.544 0.785 46.928", "Si -0.877 2.463 46.231", "Ni -10.332 5.481 47.879", "Ni -10.320 2.135 50.327", "Ni -10.656 2.715 52.898", "Ni -10.662 6.067 50.395", "Si -11.441 0.752 48.750", "Si -8.555 5.743 49.478", "Si -9.540 0.784 52.013", "Si -0.879 2.451 51.316", "Ni -10.326 5.479 52.964", "Ni -1.668 0.491 45.284", "Ni -1.996 1.067 47.809", "Ni -1.984 4.404 45.339", "Si -2.752 5.779 43.686", "Si -11.429 4.066 44.405", "Si -0.885 5.794 46.930", "Si -3.770 0.807 46.228", "Ni -1.665 3.819 47.878", "Ni -1.657 0.469 50.322", "Ni -1.994 1.048 52.898", "Ni -2.002 4.401 50.392", "Si -2.781 5.752 48.746", "Si -11.442 4.080 49.483", "Si -0.879 5.785 52.013", "Si -3.766 0.784 51.316", "Ni -1.665 3.812 52.964"]}, "notes_on_the_results": {"warnings": ["At the interface r²SCAN puts La 0.90 eV lower in place of Si, so the main values aren't those of its lowest site.", "Inside NiSi, r²SCAN puts La 0.63 eV lower in place of Si, so the main value from there isn't counted from its lowest site."]}, "run_times": ["r²SCAN relaxation in our DFT code, 48 runs (226 to 227 atoms): 254 to 1,375 s each on 16 vCPUs (AMD EPYC).", "search of the dopant's sites with the learned potential PET-MAD (226 atoms): 1,163 s on 16 vCPUs (AMD EPYC).", "r²SCAN single point in our DFT code, 21 runs (2 to 226 atoms): 3 to 752 s each on 16 vCPUs (AMD EPYC).", "run in our DFT code that needed a larger machine (226 atoms): 499 s on 16 vCPUs (AMD EPYC).", "r²SCAN single point in our DFT code, 4 runs (226 to 452 atoms): 353 to 1,042 s each on 32 vCPUs (AMD EPYC).", "HSE06 single point in our DFT code, 5 runs (226 atoms): 446 to 521 s each on 32 vCPUs (AMD EPYC).", "HSE06 single point in our DFT code, 6 runs (2 to 226 atoms): 7 to 401 s each on 16 vCPUs (AMD EPYC, Intel Xeon).", "HSE06 single point in our DFT code (8 atoms): 54 s on 16 vCPUs (AMD EPYC).", "r²SCAN relaxation in our DFT code, 3 runs (452 atoms): 939 to 1,131 s each on 32 vCPUs (AMD EPYC).", "r²SCAN band edges of a bulk crystal in our DFT code, 2 runs (2 atoms): 5 s each on 16 vCPUs (AMD EPYC).", "HSE06 band edges of a bulk crystal in our DFT code (2 atoms): 7 s on 16 vCPUs (AMD EPYC)."]}